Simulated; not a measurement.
{"formula": "FrSnBr3", "space_group": "Pm-3m", "property": "refractive index and optical absorption", "method": {"name": "r²SCAN with spin–orbit coupling, by independent particles, with the shift that would give HSE06's gap without the coupling, and without excitons, local fields or phonons", "program": "dft"}, "notes": ["Optical spectrum by independent particles, in the DFT code with r²SCAN and spin–orbit coupling, on the structure that r²SCAN+rVV10 relaxed, without excitons, local fields or phonons. Each transition is smeared by 0.1 eV, which limits how well an onset is placed.", "The remaining notes are on the crystal's structure and ground state.", "Nearly all the compounds of Fr from which the hull is built are copies of like elements' compounds, so a missing competing phase is likelier than usual.", "The ground state's two gaps alone don't show whether spin–orbit coupling has inverted the bands.", "With spin–orbit coupling a gap in r²SCAN+rVV10 is usually too narrow, unless the bands are inverted, so it needn't be nearer the real one than the gap without."], "caution": "Some of these results are doubtful; see the notes after them.", "values": {"refractive_index_at_589_nm": null, "onset_of_direct_absorption_at_1_per_μm_eV": null}, "structure": {"cell": {"a": 5.784}, "sites": [["Fr", "1a", 0, 0, 0], ["Sn", "1b", 0.5, 0.5, 0.5], ["Br", "3c", 0, 0.5, 0.5]], "relaxed_in": "r²SCAN+rVV10", "starting_structure": "a guess, made by putting other elements into another crystal's structure, with its cell estimated from like compounds, by learned potentials and a fit to DFT's volumes"}, "ground_state": {"method": "r²SCAN+rVV10", "program": "dft", "energy_above_hull_meV_per_atom": 0, "magnetic_order": "none"}, "notes_on_the_results": {"notes": ["Since the unshifted direct gap with the coupling is so narrow, none of the figures in these notes is given as a value.", "Every transition is moved up by 0.21 eV, which without the coupling would make the least direct gap 0.72 eV, as in HSE06. The coupling narrows r²SCAN's least direct gap by 0.36 eV, to 0.15 eV, which the shift makes 0.36 eV. It narrows r²SCAN's band gap by 0.36 eV, and the same change turns the 0.72 eV in HSE06 into 0.36 eV.", "Averaged over polarisations, absorption reaches 1 per μm (10⁴ cm⁻¹) at 0.58 eV, which is 0.22 eV above the band gap of 0.36 eV, and 10 per μm at 1.82 eV. At 589 nm (2.10 eV) it is 16 per μm.", "Up to 7 eV, the mean ε₂, smoothed by 0.1 eV, has peaks of 4.9 at 2.7 eV and 2.8 at 5.1 eV.", "With the ions held, the mean permittivity is 7.21 in the static limit, for a long-wave index of 2.69. At 589 nm the refractive index is 2.72. That photon's energy lies above the direct gap, so the index there is the real part of a complex one, and can change fast with the wavelength. The index doesn't rise from 656 nm to 486, where it is 2.71 and 2.42, so it has no Abbe number.", "Sunlight (AM1.5G) offers 67.4 mA/cm² above the band gap of 0.36 eV, of which a film 500 nm thick on a mirror, with no reflection at its front, absorbs 61.5. With only the radiative loss of a perfect absorber with that gap, the film's efficiency would be 7.0%.", "Without the coupling, by the same functional and shift, absorption would reach 1 per μm at 0.80 eV, which is 0.08 eV above its band gap of 0.72 eV; at 589 nm the absorption would be 13 per μm and the index 2.67; the film's efficiency would be 22.6%.", "The shift exceeds the unshifted direct gap with the coupling, so the strength of the absorption near the edge is uncertain. With the coupling the unshifted direct gap is under 0.15 eV. In this sum one k-point at so narrow a gap stands for its whole cell of the mesh, or is missed, so the absorption near the edge and the permittivity can be out several times over.", "The remaining notes are on the crystal's structure and ground state.", "In r²SCAN+rVV10, a gap as narrow as this crystal's is often half the real one, or less."], "on_the_method": {"known_error": "Our tests don't cover a spectrum that fails its checks."}}, "run_times": {"this_property": ["r²SCAN single point, 2 runs (5 atoms): 5 s (54 k-points) and 5 s (256 k-points) on 4 vCPUs (Intel Xeon).", "r²SCAN single point with band energies, 2 runs (5 atoms, 108 k-points): 5 s (bands at 14 k-points) and 7 s (bands at 51 k-points) on 4 vCPUs (Intel Xeon).", "HSE06 single point with band energies (5 atoms, 5×5×5 k-mesh, bands at 1 k-point): 10 s on 16 vCPUs (Intel Xeon).", "r²SCAN+SOC single point with band energies (5 atoms, 5×5×5 k-mesh, with a search for the band edges over many further k-points): 28 s on 16 vCPUs (Intel Xeon).", "r²SCAN+SOC single point with independent-particle optics (5 atoms, 128 k-points, 16,000-point k-mesh for the optics, 68 empty bands): 15 min on 16 vCPUs (Intel Xeon).", "r²SCAN single point with independent-particle optics (5 atoms, 128 k-points, 16,000-point k-mesh for the optics, 34 empty bands): 72 s on 16 vCPUs (Intel Xeon).", "r²SCAN single point with independent-particle optics (5 atoms, 256 k-points, 34 empty bands, k·p interpolation between the k-points): 34 s on 4 vCPUs (AMD EPYC).", "Together these used 4.4 vCPU-hours."]}}